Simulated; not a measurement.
{"formula": "Y3Au4Ge2", "space_group": "C2/m", "property": "plasma frequency and Fermi velocity", "method": {"name": "r²SCAN", "program": "The DFT code and BoltzTraP2 26.3.1", "known_error": "In our tests on 28 metals, its plasma frequencies missed the measured ones by 13% in the median and were mostly too high, most of all in the magnets Fe and FeSn, at 1.7 and 2.6 times the measured."}, "notes": ["BoltzTraP2 interpolated the bands from 314 irreducible k-points. The sums over the Fermi surface are at 300 K, without spin–orbit coupling. The plasma frequency is Drude's, unscreened. All electrons are taken to have one mean free path λ, which isn't calculated. Correlations that make electrons heavier are left out."], "values": {"plasma_frequency_eV": 2.97, "rms_fermi_velocity_1e5_m_per_s": 5.17, "resistivity_times_mean_free_path_1e-16_ohm_m2": 32.3, "lowest_plasma_frequency_eV": 2.48, "highest_plasma_frequency_eV": 3.37, "resistivity_times_mean_free_path_along_best_axis_1e-16_ohm_m2": 26.1, "resistivity_times_mean_free_path_along_worst_axis_1e-16_ohm_m2": 38.8}, "structure": {"cell": {"a": 10.704, "b": 4.454, "c": 8.695, "beta": 112.85}, "sites": [["Y", "2a", 0, 0, 0], ["Y", "4i", 0.3384, 0, 0.3283], ["Au", "4i", 0.0667, 0, 0.3933], ["Au", "4i", 0.2871, 0, 0.9399], ["Ge", "4i", 0.3905, 0, 0.7216]], "relaxed_in": "r²SCAN", "starting_structure": "a calculated one from the Alexandria database"}, "ground_state": {"method": "r²SCAN", "program": "dft", "energy_above_hull_meV_per_atom": 39, "magnetic_order": "none"}, "notes_on_the_results": {"notes": ["The plasma frequency is 3.37 eV along b, 2.98 at 16° from [10−1] and 2.48 at 3° from [101], with a root mean square of 2.97. On their own k-mesh, these sums have 0.27 states per eV and atom at the Fermi level.", "The resistivity times λ is 26.1 × 10⁻¹⁶ Ω m² along b, 34.9 at 16° from [10−1] and 38.8 at 3° from [101], with a harmonic mean of 32.3."]}, "run_times": {"this_property": ["r²SCAN single point with band energies, 3 runs (9 atoms, 240 k-points): from 15 s (bands at 134 k-points) to 23 s (bands at 320 k-points) on 16 vCPUs (AMD EPYC), summing to 53 s.", "BoltzTraP2, band interpolation and Boltzmann transport, 2 runs (9 atoms, 6 bands): 5 s (134 irreducible k-points) and 6 s (314 irreducible k-points) on 4 vCPUs (Intel Xeon).", "Together these used 15 vCPU-minutes."]}}